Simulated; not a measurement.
{"formula": "La5AgSn3", "space_group": "P6_3/mcm", "property": "electric field gradients and quadrupole couplings", "method": {"name": "r²SCAN", "program": "dft", "known_error": "In our tests on 74 crystals, none a known magnet or with a U, 83 quadrupole couplings lay typically 10% from the measured ones, but small ones can be far off, and in four salts with nearly degenerate d orbitals Fe's Mössbauer splittings were mostly 1.6 to 3 times too large."}, "notes": ["The gradients are for atoms at rest. Vzz is the tensor's principal value of largest size. A coupling is the size of eQVzz/h, for the isotope's tabulated quadrupole moment Q (Stone, IAEA, INDC(NDS)-0833, 2021). A site's number counts its element's sites in the structure's order.", "Spin–orbit coupling is left out, which can move the gradients at and beside Sn. In our tests it moved some heavy elements' by next to nothing, and Bi's in Bi₂Se₃ by over half.", "The gradients are those of the magnetic state, whose order, uneven filling of the orbitals or slight distortion can give a site a gradient or an asymmetry that the structure's symmetry forbids. Where it makes a site's atoms differ, the largest is given. An NQR line leaves out the hyperfine field of that order, which would split it.", "The remaining notes are on the crystal's structure and ground state.", "r²SCAN can give a metal moments that are too large, or that the real one lacks, and can choose the wrong order."], "caution": "Some of these results are doubtful; see the notes after them.", "structure": {"cell": {"a": 9.776, "c": 6.929}, "sites": [["La", "4d", "1/3", "2/3", 0], ["La", "6g", 0.2758, 0, 0.25], ["Ag", "2b", 0, 0, 0], ["Sn", "6g", 0.623, 0, 0.25]], "relaxed_in": "r²SCAN", "starting_structure": "a guess, made by putting other elements into another crystal's structure, and relaxing or resizing it with learned potentials"}, "values": {"sites": {"La1": {"Vzz_1e21_V_per_m2": 9.11, "asymmetry": 0.0, "Vzz_axis": "along c (towards a neighbouring La)", "isotope": "139La", "quadrupole_coupling_size_MHz": 45.4, "highest_NQR_line_MHz": 9.72}, "La2": {"Vzz_1e21_V_per_m2": -3.36, "asymmetry": 0.27, "Vzz_axis": "at right angles to c", "isotope": "139La", "quadrupole_coupling_size_MHz": 16.8, "highest_NQR_line_MHz": 3.56}, "Ag": {"Vzz_1e21_V_per_m2": -0.76, "asymmetry": 0.0}, "Sn": {"Vzz_1e21_V_per_m2": 5.48, "asymmetry": 0.57}}}, "ground_state": {"method": "r²SCAN", "program": "dft", "energy_above_hull_meV_per_atom": 17, "magnetic_order": "ferromagnetic"}, "notes_on_the_results": {"notes": ["At Ag and Sn, a coarser mesh of k-points may change the gradient by up to a quarter, or by 0.04 × 10²¹ V/m² where it is small."]}, "run_times": {"this_property": ["r²SCAN single point with electric field gradients, 2 runs (18 atoms, spin-polarised): 51 s (175 k-points) and 1.9 min (441 k-points) on 16 vCPUs (AMD EPYC)."]}}